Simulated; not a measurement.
{"formula": "TiOs", "space_group": "Pm-3m", "property": "electron–phonon coupling and superconductivity", "method": {"name": "Harmonic phonons and their coupling to the electrons by linear response in r²SCAN, without spin–orbit coupling, and then the isotropic Eliashberg equations, with an assumed μ* of 0.13, the conventional value (arXiv:cond-mat/9604124), which we take at the phonons' root mean square energy", "program": "dft", "known_error": "In our tests on 39 superconductors it gave 0.3 to 5.5 times the measured transition temperature, and typically 1.3 times, on 20 its λ was typically 1.5 times the value inferred from experiment, and a few metals that hardly superconduct, or don't, got transitions of up to 12 K."}, "notes": ["The mesh of phonons stands for a supercell 13 Å wide. The electrons' smearing of 0.4 eV, with which the phonons were calculated, can hide a weak charge-density wave. For the sums over the Fermi surface, the phonons and their coupling were interpolated onto a much denser mesh.", "With an eighth of the points on the mesh for the Fermi surface, λ comes out within 1%. The full mesh's density of states is within 3% of the converged one. The phonons' own mesh wasn't refined. At q = (0.5, 0, 0) and q = (0.5, 0.5, 0) in the reciprocal axes of the cell that is given, where a distortion would double the primitive cell, the phonons are merely interpolated, so an instability there could be missed.", "Spin–orbit coupling is left out, which may matter with Os.", "A transition temperature of zero means that none was found down to 0.1 K."], "values": {"electron_phonon_coupling_lambda": 0.09, "lambda_by_the_element_that_moves": {"Ti": 0.05, "Os": 0.03}, "three_lowest_branches_share_of_lambda_percent": 33, "most_strongly_coupled_share_of_the_zone_that_gives_half_of_lambda_percent": 14, "superconducting_temperature_K": 0.0, "superconducting_temperature_at_other_mu_star_K": {"0.10": 0, "0.16": 0}, "superconducting_temperature_anisotropic_K": 0.0, "sommerfeld_coefficient_with_phonon_enhancement_mJ_per_K2_per_mol_of_formula_units": 0.84, "states_of_both_spins_at_fermi_level_per_eV_per_atom": 0.16, "plasma_energy_eV": 4.2, "root_mean_square_fermi_speed_1e6_m_per_s": 0.77, "coupling_weighted_logarithmic_mean_phonon_energy_meV": 25, "coupling_weighted_root_mean_square_phonon_energy_meV": 30, "lambda_times_mean_square_phonon_energy_meV2": 75, "phonon_energy_below_which_half_of_lambda_lies_meV": 29, "highest_phonon_energy_meV": 51}, "measured": ["Measured: superconducting temperature 0.46 K (B2)."], "structure": {"cell": {"a": 3.081}, "sites": [["Ti", "1a", 0, 0, 0], ["Os", "1b", 0.5, 0.5, 0.5]], "relaxed_in": "r²SCAN", "starting_structure": "a measured one from the Crystallography Open Database"}, "ground_state": {"method": "r²SCAN", "program": "dft", "energy_above_hull_meV_per_atom": 0, "magnetic_order": "none"}, "run_times": {"this_property": ["r²SCAN single point (2 atoms, 500 k-points): 3 s on 4 vCPUs (Intel Xeon 6975P-C).", "r²SCAN relaxation, 2 runs (2 atoms, 4 steps): 5 s (6,750 k-points) and 10 s (3,456 k-points) on 4 vCPUs (Intel Xeon).", "r²SCAN DFPT electron–phonon coupling with its ground state, Boltzmann resistivity and Eliashberg equations (2 atoms, 1,458 k-points, 54-point q-mesh, 21,296-point fine k- and q-mesh): 3.7 min on 16 vCPUs (AMD EPYC).", "Together these used 60 vCPU-minutes."]}}